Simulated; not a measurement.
{"formula": "BaCa2Ge3O9", "space_group": "P-1", "property": "refractive index and optical absorption", "method": {"name": "r²SCAN by independent particles, moved to HSE06's gap, without excitons, local fields, phonons or spin–orbit coupling", "program": "dft", "known_error": "In our tests on 54 crystals with direct gaps over 1.2 eV, it missed the refractive index measured below the gap by 3% on average, while Abbe numbers were about a quarter too high, and absorption near the edge was often only half the measured."}, "notes": ["The remaining notes are on the crystal's structure and ground state.", "The gap in r²SCAN is typically 20 to 30% too narrow, by our tests."], "values": {"refractive_index_at_long_wavelengths": 1.75, "electronic_permittivity": 3.07, "refractive_index_at_589_nm": 1.77, "refractive_index_at_589_nm_by_polarisation": {"at 26° from b": 1.76, "at 8° from c": 1.77, "at 20° from a": 1.79}, "birefringence_at_long_wavelengths": 0.022, "birefringence_at_589_nm": 0.023, "abbe_number": 49, "onset_of_direct_absorption_at_1_per_μm_eV": 5.54, "onset_above_band_gap_eV": 0.4, "onset_of_direct_absorption_at_10_per_μm_eV": 6.32, "direct_absorption_at_589_nm_per_μm": 0, "efficiency_of_an_ideal_solar_cell_0.5_μm_thick_by_direct_absorption_percent": 0.0}, "structure": {"cell": {"a": 6.88, "b": 6.931, "c": 9.813, "alpha": 87.72, "beta": 69.62, "gamma": 78.17}, "sites": [["Ba", "2i", 0.1725, 0.4528, 0.1478], ["Ca", "2i", 0.2175, 0.9437, 0.8264], ["Ca", "2i", 0.2884, 0.2105, 0.4818], ["Ge", "2i", 0.2163, 0.736, 0.4865], ["Ge", "2i", 0.2977, 0.944, 0.1855], ["Ge", "2i", 0.3759, 0.4141, 0.7723], ["O", "2i", 0.0018, 0.6535, 0.599], ["O", "2i", 0.1223, 0.865, 0.3514], ["O", "2i", 0.1533, 0.0242, 0.0751], ["O", "2i", 0.208, 0.6139, 0.8775], ["O", "2i", 0.2344, 0.2644, 0.7273], ["O", "2i", 0.3386, 0.8766, 0.5592], ["O", "2i", 0.4082, 0.5266, 0.3786], ["O", "2i", 0.4196, 0.1157, 0.2275], ["O", "2i", 0.4823, 0.714, 0.1142]], "relaxed_in": "r²SCAN", "starting_structure": "a guess, made by putting other elements into another crystal's structure, and relaxing or resizing it with learned potentials"}, "ground_state": {"method": "r²SCAN", "program": "dft", "energy_above_hull_meV_per_atom": 0, "magnetic_order": "none"}, "notes_on_the_results": {"notes": ["Every transition is moved up by 1.10 eV, which makes the least direct gap 5.15 eV, as in HSE06. That is also its band gap, to within 0.02 eV.", "The transition across r²SCAN's least direct gap, at Γ, is weak: its Kane energy 2|p|²/m is 0.44 eV, as a mean over polarisations. The first transition at that point whose mean Kane energy is 1 eV or more lies 0.39 eV higher.", "Direct absorption that is under 1 per μm, but can still matter in a thick piece, begins at the least direct gap of 5.15 eV.", "Some polarisation reaches 1 per μm at 5.23 eV, and at 5.71 eV all of them do, a spread of 0.48 eV. The first polarisation lies at 47° from b and the last at 35° from a, 74° apart.", "Up to 12 eV, the mean ε₂, smoothed, has a peak of 3.3 at 8.6 eV.", "The onsets share the error of HSE06's gap. In our tests on crystals other than halides to which it gave 4 to 6 eV, HSE06 missed 14 measured band gaps by 0.4 eV on average, nearly always too narrow, and 28 edges of absorption by as much, either way."]}, "run_times": {"this_property": ["HSE06 single point with band energies (30 atoms, 18 k-points, bands at 6 k-points): 43 s on 16 vCPUs (AMD EPYC).", "r²SCAN single point with independent-particle optics, 2 runs (30 atoms, 48 k-points): 29 s (1 k-point for the optics, 83 empty bands) and 10 min (121 empty bands) on 16 vCPUs (AMD EPYC).", "Together these used 3.1 vCPU-hours."]}}